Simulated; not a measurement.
{"formula": "Zn5Se4S", "space_group": "R3m", "property": "Bader charges", "method": {"name": "r²SCAN, with Bader's analysis of the density", "program": "our DFT code", "known_error": "In our tests on over 100 crystals, our DFT code's and VASP's mean charges of an element differed by 0.01 e in the median, and by about 0.3 e at most, in perchlorates, where our DFT code's match a calculation with all the electrons."}, "notes": ["Sites are numbered by element in the order of the structure's list, and are given only where an element's atoms differ by 0.05 e or more.", "A Bader charge is not an oxidation state: in a salt it's usually smaller, and in an alloy it also counts how the atoms share the space.", "Our own script averages the atoms' charges, and gives any maximum of the density on a bond between two like atoms of a non-metal or metalloid to those atoms.", "The remaining notes are on the crystal's structure and ground state.", "The gap in r²SCAN is typically 20 to 30% too narrow, by our tests."], "values": {"mean_charges_e": {"Zn": 0.86, "Se": -0.83, "S": -0.96}, "charges_of_unlike_sites_e": {"Zn1": 0.94, "Zn2": 0.83, "Zn3": 0.86, "Zn4": 0.83, "Zn5": 0.83}, "mean_basin_volumes_Å3": {"Zn": 14.3, "Se": 30.4, "S": 27.7}}, "structure": {"cell": {"a": 3.967, "c": 48.601}, "sites": [["Zn", "3a", 0, 0, 0], ["Zn", "3a", 0, 0, 0.1978], ["Zn", "3a", 0, 0, 0.3956], ["Zn", "3a", 0, 0, 0.5988], ["Zn", "3a", 0, 0, 0.7968], ["Se", "3a", 0, 0, 0.1474], ["Se", "3a", 0, 0, 0.5484], ["Se", "3a", 0, 0, 0.7464], ["Se", "3a", 0, 0, 0.9494], ["S", "3a", 0, 0, 0.3476]], "relaxed_in": "r²SCAN", "starting_structure": "a calculated one from the Materials Project"}, "ground_state": {"method": "r²SCAN", "program": "our DFT code", "energy_above_hull_meV_per_atom": 8, "magnetic_order": "none"}, "run_times": {"this_property": ["Our DFT code, r²SCAN single point with Bader charges (10 atoms, 200 k-points): 9 s on 4 vCPUs (AMD EPYC)."]}}